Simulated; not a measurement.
{"formula": "Mg2Si", "space_group": "Pnma", "property": "Seebeck coefficient against doping and temperature", "of": {"carriers": "holes"}, "method": {"name": "Boltzmann equation at a constant relaxation time, on HSE06's bands with spin–orbit coupling, as our own script fitted them to its levels and r²SCAN's", "program": "The DFT code and BoltzTraP2 26.3.1", "known_error": "In our tests on five undoped semimetals at 300 K, it had the wrong sign in two, and missed the measured coefficients by 8 to 79 μV/K, while it gave another, Fe₂VAl, a false gap of about 1 eV. In later tests with the DFT code on ScAs and WSi₂, whose bands overlap by over 1 eV, it had the right signs, and missed their small coefficients by up to 7 μV/K. Our only test on a doped crystal whose bands overlap by over 0.1 eV in r²SCAN was Cu₃SbSe₄, which is really a semiconductor, and there it missed measured coefficients by up to 370 μV/K."}, "notes": ["Each mass is that of one parabolic band with as many holes and the same conductivity or Seebeck coefficient. Those are of the holes alone, and count the undoped crystal's own among them.", "The values without an axis are for grains of all orientations side by side.", "While one sign of carrier conducts, the coefficient depends on how the relaxation time changes with energy, and not on its length. The second set of values has scattering in proportion to the density of states, which in doped crystals missed measurements by more, nearly always falling short, and sometimes had the wrong sign. Among undoped semimetals it had the measured sign in CoSi, NbP, NbAs, TaAs and ScAs, but on r²SCAN's bands not in Fe₂VAl.", "Doping only moves the Fermi level in the static crystal's bands, which is crude at 10²¹ per cm³. Phonon drag and polarons are left out, and whether the crystal can be so doped or so heated isn't calculated."], "caution": "Some of these results are doubtful; see the notes after them.", "structure": {"cell": {"a": 6.993, "b": 4.197, "c": 7.99}, "sites": [["Mg", "4c", 0.0318, 0.25, 0.166], ["Mg", "4c", 0.1402, 0.25, 0.5613], ["Si", "4c", 0.253, 0.25, 0.876]], "relaxed_in": "r²SCAN", "starting_structure": "a calculated one from the Open Quantum Materials Database"}, "values": {"seebeck_coefficient_microvolt_per_K": null}, "ground_state": {"method": "r²SCAN", "program": "dft", "energy_above_hull_meV_per_atom": 89, "magnetic_order": "none"}, "notes_on_the_results": {"notes": ["The fit to HSE06's levels misses by more than our check allows. The interpolation puts a band edge 43 meV beyond every calculated level, which is more than our check allows. So the figures are only a guide, and aren't counted as this crystal's values.", "The bands are r²SCAN's, corrected by a fit to HSE06's own levels at 86 k-points. Near the edges the fit misses a point that is left out of it by about 31 meV, on average.", "The bands have an overlap of 0.97 eV, against an overlap of 0.89 eV in r²SCAN with spin–orbit coupling. A narrow gap or an overlap can change much with the method, and these results with it. HSE06 was made self-consistent on a thin k-mesh, which can widen a narrow gap by about 0.05 eV.", "Within 0.3 eV of their top, the valence bands have maxima at Γ (one valley) and at a point near k = (0, 0, 0.29) (2 valleys, 0.20 eV lower). Here k is in the reciprocal axes of the conventional cell. Valleys with a barrier of under 15 meV between them count as one.", "BoltzTraP2 interpolated the bands from 760 k-points that symmetry leaves distinct, and misses further points in and around the overlap by about 11 meV.", "If the real crystal has a gap, even HSE06 may leave it too narrow or closed, since the structure was relaxed without one, which can move the bonds that set it.", "The undoped crystal's own electrons and holes change the coefficient by 10 μV/K or more up to 10²¹ per cm³ at 300 K, up to 10²¹ at 600 K and up to 10²¹ at 900 K, and the second set's often at heavier doping and lower temperature too. Those values hang on the overlap, and on giving electrons and holes the same relaxation time.", "The undoped values hang on the overlap, and the coefficient above all on the assumption that electrons and holes have the same relaxation time. At 300, 600 and 900 K the two sets disagree even in its sign, so the bands alone don't settle it.", "The highest power factor is sought among the dopings of 10¹⁷ to 10²¹ per cm³ that give the coefficient the carriers' own sign, and leave the Fermi level within 0.5 eV of the overlap. At 300, 600 and 900 K it is still rising at one of those limits. At 300, 600 and 900 K its coefficient is under 100 μV/K in size, so the carriers' own conduction of heat would leave a poor thermoelectric.", "The remaining notes are on the crystal's structure and ground state.", "The crystal lies 89 meV per atom above another structure of this formula, a measured one (COD 1537740) in space group Fm-3m."]}, "run_times": {"this_property": ["r²SCAN+SOC single point with band energies, 11 runs (12 atoms, 224 k-points): from 9 s (bands at 4 k-points) to 32 s (bands at 122 k-points) on 16 vCPUs, summing to 4.1 min.", "Gaussian-process model of a hybrid's correction to the bands, 5 runs: 2 s each on 4 vCPUs (Intel Xeon), summing to 10 s.", "HSE06+SOC single point with band energies, 4 runs (12 atoms, 16 k-points, light settings): from 5.7 min to 8.0 min (both of those: bands at 18 k-points) on 16 vCPUs (AMD EPYC), summing to 27 min.", "BoltzTraP2, band interpolation and Boltzmann transport (12 atoms, 12 bands, 760 irreducible k-points): 18 s on 4 vCPUs (Intel Xeon).", "BoltzTraP2, band interpolation and search for valleys (12 atoms, 12 bands, 760 irreducible k-points): 15 s on 4 vCPUs (Intel Xeon).", "Together these used 8.5 vCPU-hours."]}}